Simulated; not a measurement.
{"formula": "BP", "space_group": "P6_3mc", "property": "point defect", "of": {"defect": "B on P's site"}, "method": {"name": "r²SCAN supercell at one k-point, searched from several starting structures in PBEsol, corrected for its size, and set against HSE06's band edges", "program": "VASP 6.6.1, with our DFT code for the band edges and the permittivity, and pydefect 0.10.1 for the correction", "known_error": "This sort of defect wasn't checked systematically, but donors' levels deeper than 0.1 eV were 0.4 eV from measured ones on average, and anion vacancies' 0.6 eV; formation energies were 0.5 eV off for Schottky and Frenkel pairs, nearly all in halides, and a like calculation of neutral oxygen vacancies was 0.8 eV off."}, "notes": ["Charges from 0 to −2 were calculated, in a supercell of 72 atoms whose images lie 9.6 Å apart. There, at one mean-value k-point, away from Γ, VASP relaxed six defect structures with PBEsol, and then, with r²SCAN, the best at each charge that the defect held. A relaxation stops, often at its first step in the second functional, once it is predicted to gain under 4 meV more in the first or 8 meV in the second, and that gain is counted. One that runs out of steps may have up to 50 meV left. The size correction (after Kumagai and Oba) uses a static permittivity of 8.6 to 9.1 by axis.", "The remaining notes are on the crystal's structure and ground state.", "A real form can lie above another if it is made at high pressure or temperature. DFT can also misrank two forms, as r²SCAN puts rutile above anatase, and hcp Co above bcc.", "The gap in r²SCAN is typically 20 to 30% too narrow, by our tests."], "caution": "Some of these results are doubtful; see the notes after them.", "values": {"host_band_gap_eV": 1.71, "stable_charges": [0, -1, -2], "further_charges_may_be_stable": true, "transition_levels": [{"charges": "0/-1", "above_valence_band_eV": null, "below_conduction_band_eV": null}, {"charges": "-1/-2", "above_valence_band_eV": 1.06, "below_conduction_band_eV": 0.65}], "formation_energy_with_fermi_level_at_valence_band_top_eV": {"0": null, "-1": 3.26, "-2": 4.31}, "formation_energy_with_fermi_level_in_mid_gap_eV": 2.4, "growth_for_these_energies": {"favours_the_defect": "most", "chemical_potentials_from_elements_at_0_K_eV": {"B": -0.27, "P": -0.67}, "in_equilibrium_with": ["solid B₆P from the Materials Project"]}, "opposite_growth": {"chemical_potentials_from_elements_at_0_K_eV": {"B": -0.94, "P": 0.0}, "in_equilibrium_with": ["elemental P"], "adds_to_formation_energy_eV": 1.35}, "unpaired_electrons": {"-1": 1, "-2": 0}}, "structure": {"cell": {"a": 3.191, "c": 5.295}, "sites": [["B", "2b", "1/3", "2/3", 0], ["P", "2b", "1/3", "2/3", 0.3742]], "relaxed_in": "r²SCAN", "starting_structure": "a calculated one from the Materials Project"}, "ground_state": {"method": "r²SCAN", "program": "our DFT code", "energy_above_hull_meV_per_atom": 14, "magnetic_order": "none"}, "notes_on_the_results": {"notes": ["Aligned by the mean electrostatic potential, HSE06's valence-band top lies 0.38 eV below r²SCAN's, and its conduction-band bottom 0.11 eV above r²SCAN's, whose gap is 1.22 eV with the supercell's settings. Unless it is said below, a deep level stays put while those edges move, so its depth changes by that edge's shift.", "The level (0/−1) isn't given: a further hole may well be held like the one before it, but this method can't show how deeply. It isn't known whether the defect can turn positive.", "At a charge of −2, it has 4 B at 1.80 to 1.84 Å, where P had 4 B at 1.96 Å. At a charge of −1, with one unpaired electron and 34% of the atoms' spin on two B, it has 4 B at 1.79 to 1.91 Å, where P had 4 B at 1.96 Å.", "The following capture's numbers are only for information, and aren't settled, since its level may in truth be shallow. At a charge of −2 the defect can capture a hole from the valence-band top, which frees 1.06 eV. The atoms then move, by 0.5 amu^½ Å in mass-weighted distance, and give 0.17 eV to phonons, so the emission peaks at 0.89 eV. By the forces that set off that motion, the phonons' mean energy is 79 meV, and so the Huang–Rhys factor is 2.2. That makes the band 0.27 eV wide at half its height in the cold, and 0.29 eV at 300 K. The two states' parabolas cross 1.1 eV up, which is the classical barrier to capture without light. Any error in HSE06's gap passes into these energies.", "These further numbers aren't settled. By r²SCAN's own states, at 0, −1 and −2, (0/−1) lies 0.18 eV inside the valence band. A carrier in a wide orbital is counted from its band edge there, and moves with it from r²SCAN to HSE06. The energy of so spread a hole depends on the cell. At its one k-point, the perfect crystal's highest filled level lies 0.50 eV below the valence-band top.", "These numbers aren't settled, and are only for information. With the Fermi level at the valence-band top, the formation energy came out at 3.18 eV or less at a charge of 0. A bound isn't a run's energy, but that of the next charge with a weakly bound carrier added.", "The depth of the level (−1/−2) is nearly all the valence-band top's move to HSE06's and the size correction, so it may in truth be shallow. Only the nearest neighbours are listed, so longer bonds may be left out.", "The remaining notes are on the crystal's structure and ground state.", "The crystal lies 14 meV per atom above another structure of this formula, a measured one (COD 9008835) in space group F-43m."]}, "run_times": {"this_property": ["Our DFT code, r²SCAN single point (4 atoms, 245 k-points): 3 s on 4 vCPUs (Intel Xeon 6975P-C).", "Our DFT code, HSE06 single point with band energies (4 atoms, 405 k-points, bands at 1 k-point): 20 s on 16 vCPUs (Intel Xeon).", "Our DFT code, r²SCAN single point with band energies (4 atoms, 486 k-points, bands at 4 k-points): 3 s on 4 vCPUs (Intel Xeon 6975P-C).", "Our DFT code, r²SCAN DFPT Γ-point phonons, permittivity and Born charges with their ground state (4 atoms, 405 k-points, further k-points of its own for the field's response): 23 s on 4 vCPUs (Intel Xeon).", "pydefect, finite-size charge corrections, 12 runs: 2 to 5 s each on 4 vCPUs, summing to 32 s.", "Its runs, timed or not, include those on the perfect crystal, and any on an element, but not those behind its hull of competing phases."]}}